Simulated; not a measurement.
{"material": "NbCo₂ on BAs(001)", "family": "metallic compounds on III–V and II–VI semiconductors", "design": {"semiconductor": "BAs", "face": "(001)", "contact": "NbCo2"}, "method": "Our DFT code. The contact is strained by up to 7% to fit the semiconductor's face, in up to eight orientations. For each, the learned potential PET-MAD searches where the two crystals end and how their outer atoms lie. Cells are ranked by its interface energy plus its energy for straining 1 nm of the contact. The lowest four, of those within 0.4 J/m² of the lowest, are relaxed in r²SCAN with PAW at 480 eV. Each alternates semiconductor and contact, with no vacuum and two interfaces, which are searched separately. Unless the face is polar, its barrier is the mean of the two. The electrostatic potential in the semiconductor's middle places the bulk's HSE06 band edges against r²SCAN's Fermi level, and the result is the mean over the cells. A cell's k-mesh is shifted to leave out the zone's centre and its other high-symmetry points, so that r²SCAN's narrow gap holds the Fermi level back less. VASP supplied the edges' small steps from the k-mesh to the true extrema, and the valence edge's rise by spin–orbit coupling.", "check_against_measurements": {"summary": "This method failed its comparison with measurements on such contacts. Against 47 published barriers of cleanly laid contacts on III–V crystals, nearly all pure metals and two on an antimony-covered face, it was 0.30 eV off (root mean square), and 0.19 eV too low on average. The difference between two contacts on one crystal was 0.22 eV off, which is worse than the 0.17 eV of predicting none, though the difference between two semiconductors under one metal did beat that. These compounds, the ordered alloys and interface energies are unchecked. So these values are this method's, and aren't known to be a real contact's.", "properties": {}}, "no_result": "1 of its 1 cells gave no result, as their electrons didn't reach self-consistency, their distances or energies were impossible, or their runs were lost.", "run_times": ["structure search with the learned potential PET-MAD (124 atoms): 478 s on 16 vCPUs (Intel Xeon)."]}